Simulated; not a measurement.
{"formula": "CaIrO4", "space_group": "Pc", "property": "band gap", "method": {"name": "HSE06, without phonons or spin–orbit coupling", "program": "dft", "known_error": "In our one test on a magnet of a 4d or 5d metal HSE06's gap was about 2 eV wider than the measured one, and in 44 magnetic insulators of 3d metals it missed by 0.7 eV on average."}, "notes": ["Whether the gap is direct is judged in the zone of the magnetic cell, which is twice as large as the crystal's primitive cell and folds its bands.", "HSE06 with spin–orbit coupling isn't set up here for magnets.", "Spin–orbit coupling, which is left out, may change this gap.", "An atomic sphere holds only a third to three quarters of a 4d or 5d ion's spin.", "The remaining notes are on the crystal's structure and ground state.", "The ground state's two gaps alone don't show whether spin–orbit coupling has inverted the bands.", "The magnetic orders were compared without spin–orbit coupling, which is strong on Ir, and can change which is lowest.", "r²SCAN can choose the wrong magnetic order, or give one to a crystal that really has none."], "caution": "Some of these results are doubtful; see the notes after them.", "structure": {"cell": {"a": 5.674, "b": 4.935, "c": 5.381, "beta": 102.94}, "sites": [["Ca", "2a", 0, 0.2153, 0], ["Ir", "2a", 0.4488, 0.2547, 0.5345], ["O", "2a", 0.1316, 0.3779, 0.4181], ["O", "2a", 0.3178, 0.0447, 0.7873], ["O", "2a", 0.5641, 0.4627, 0.2792], ["O", "2a", 0.745, 0.0834, 0.6249]], "relaxed_in": "r²SCAN", "starting_structure": "a calculated one from the Alexandria database"}, "values": {"band_gap_eV": 1.02, "gap_type": "indirect", "least_direct_gap_eV": 1.07, "band_gap_with_spin_orbit_eV": null, "sizes_of_the_largest_moments_within_atomic_spheres_μB": {"Ir": 0.98, "O": 0.46}}, "ground_state": {"method": "r²SCAN", "program": "dft", "energy_above_hull_meV_per_atom": 57, "band_gap_eV": 0.13, "band_gap_with_spin_orbit_eV": 0.05, "magnetic_order": "antiferromagnetic"}, "notes_on_the_results": {"notes": ["HSE06 can hold up moments and open a false gap in a compound of a 4d or 5d metal that is really a metal, as many ruthenates and molybdates are.", "The remaining notes are on the crystal's structure and ground state.", "The crystal's relaxation began in space group P2_1/c with 12 atoms in the primitive cell, and didn't keep that symmetry."]}, "run_times": {"this_property": ["HSE06 single point with band energies, 3 runs (24 atoms, 36 k-points, spin-polarised): from 5.6 min (bands at 3 k-points) to 9.9 min (bands at 15 k-points) on 16 vCPUs (AMD EPYC), summing to 23 min."]}}